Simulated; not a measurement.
{"formula": "WO3", "space_group": "P-1", "property": "point defect", "of": {"defect": "Nb on W's site", "site": ["W", "2i", 0.2488, 0.5244, 0.2167]}, "method": {"name": "HSE06 supercell at one k-point, with the atoms held where r²SCAN left them after a search in PBEsol, and corrected for its size", "program": "VASP 6.6.1, with our DFT code for the band gap and the permittivities, and pydefect 0.10.1 for the correction", "known_error": "Only two deep acceptors' levels were checked, which were 0.06 and 0.13 eV deeper than measured."}, "notes": ["Where Nb has a partly filled d or f shell, its levels are less sure, since its structures and spins are r²SCAN's, and a hybrid too can misplace such a shell.", "Only the nearest neighbours are listed, so longer bonds may be left out.", "In such a compound of W, HSE06's gap may be too wide as well as too narrow, and the levels' depths err with it.", "The remaining notes are on the crystal's structure and ground state.", "The gap in r²SCAN is typically 20 to 30% too narrow, by our tests."], "caution": "Some of these results are doubtful; see the notes after them.", "values": {"host_band_gap_eV": 2.97, "stable_charges": null, "transition_levels": [{"charges": "+2/-1", "above_valence_band_eV": null, "below_conduction_band_eV": null}]}, "structure": {"cell": {"a": 7.361, "b": 7.525, "c": 7.734, "alpha": 89.02, "beta": 89.31, "gamma": 89.33}, "sites": [["W", "2i", 0.2429, 0.022, 0.284], ["W", "2i", 0.2488, 0.5244, 0.2167], ["W", "2i", 0.2514, 0.5292, 0.7192], ["W", "2i", 0.257, 0.0267, 0.7815], ["O", "2i", -0.0001, 0.9667, 0.2828], ["O", "2i", 0.0019, 0.4663, 0.7805], ["O", "2i", 0.2178, 0.5351, 0.4947], ["O", "2i", 0.2154, 0.0342, 1.0052], ["O", "2i", 0.2169, 0.2586, 0.276], ["O", "2i", 0.214, 0.7588, 0.7693], ["O", "2i", 0.2855, 0.7589, 0.2246], ["O", "2i", 0.2835, 0.2585, 0.731], ["O", "2i", 0.2823, 0.488, 0.9947], ["O", "2i", 0.2843, 0.9871, 0.5054], ["O", "2i", 0.4979, 0.4655, 0.282], ["O", "2i", 0.4996, 0.0331, 0.2153]], "relaxed_in": "r²SCAN", "starting_structure": "a measured one from the Crystallography Open Database"}, "ground_state": {"method": "r²SCAN", "program": "our DFT code", "energy_above_hull_meV_per_atom": 0, "magnetic_order": "none"}, "notes_on_the_results": {"notes": ["Charges from +3 to −1 were calculated, in a supercell of 64 atoms whose images lie 10.5 Å apart. There, at one mean-value k-point, away from Γ, VASP relaxed 16 defect structures with PBEsol, and then, with r²SCAN, the best at each charge that the defect held. A relaxation stops, often at its first step in the second functional, once it is predicted to gain under 4 meV more in the first or 8 meV in the second, and that gain is counted. One that runs out of steps may have up to 50 meV left. The size correction (after Kumagai and Oba) uses a static permittivity of 11 to 79 by axis. Of three sites it is on the one that is lowest at a charge of −1, by 0.00 and 0.03 eV in PBEsol. Its other charges were started only there, and on another site its levels may differ. Of the four sites that W has, only three were calculated.", "VASP then ran HSE06 on five of the defect's structures and on the perfect cell, with the atoms held. Those are the states that were stable in r²SCAN or might become so, and the hybrid hasn't tested any other charge. The valence-band top is the perfect cell's highest level, moved by r²SCAN's step from its k-point to the true top, and the gap of 3.0 eV is HSE06's by our DFT code. These values leave out spin–orbit coupling, which narrows the ground state's gap by 0.05 eV.", "The study in r²SCAN has these doubts. The closed shell at a charge of +1 came out unstable beside a stable open one, from whose structure it wasn't started. So a lower form or spin of it may have been missed, and its energy and levels aren't settled. The hybrid ran only on its structures, so a level beside a charge of +1 isn't settled here either.", "As the Fermi level rises through the gap, the defect's charge seems to go from +2 to −1. (+2/−1) isn't settled, and came out 1.13 eV above the valence-band top and 1.84 eV below the conduction-band bottom. It takes more than one electron at once (negative U), and there the charge +1 lies 0.59 eV higher and 0 lies 0.58 eV higher.", "Counting from the valence-band top, the study from r²SCAN's energies, in the same gap, has (+2/−1) at 1.01 eV. Not all of that study's levels are settled.", "At a charge of −1, it has 6 O at 1.84 to 2.24 Å, where W had 6 O at 1.76 to 2.16 Å. At a charge of +2, with one unpaired electron and 91% of the atoms' spin on two O, it has 6 O at 1.86 to 2.22 Å, where W had 5 O at 1.76 to 2.06 Å, and lies 0.6 Å off the site, and one O atom has moved 1.4 Å off its site.", "At a charge of +2, HSE06 leaves a force of 1.2 eV/Å, net of any in the perfect cell, on an atom, so that state might gain up to some tenths of an eV by relaxing."]}, "run_times": {"this_property": ["Our DFT code, r²SCAN single point (32 atoms, 3×3×3 k-mesh): 17 s on 4 vCPUs (Intel Xeon 6975P-C).", "Our DFT code, HSE06 single point (32 atoms, 3×3×3 k-mesh): 2.1 min on 32 vCPUs (AMD EPYC).", "Our DFT code, r²SCAN single point with band energies (32 atoms, 48 k-points, bands at 4 k-points): 31 s on 16 vCPUs (Intel Xeon).", "Our DFT code, r²SCAN DFPT Γ-point phonons, permittivity and Born charges with their ground state (32 atoms, 36 k-points, further k-points of its own for the field's response): 4.0 min on 16 vCPUs (AMD EPYC).", "pydefect, finite-size charge corrections, 33 runs: 2 to 4 s each on 4 vCPUs, summing to 81 s.", "Its runs, timed or not, include those on the perfect crystal, and the semilocal search for the defect's structures."]}}